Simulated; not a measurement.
{"formula": "C6H11NO2", "space_group": "P-1", "property": "refractive index and optical absorption", "method": {"name": "r²SCAN+rVV10 by independent particles, moved to HSE06's gap, without excitons, local fields, phonons or spin–orbit coupling", "program": "dft", "known_error": "In our tests on three crystals of molecules or rare-gas atoms the refractive index was 6 to 9% too high, partly because their relaxed cells are denser than the measured ones."}, "notes": ["Local fields, which are strong in a molecule or a molecular ion, would lower the index most along its bonds, and can halve the birefringence, though they hardly changed a carbonate's.", "The onsets rest on HSE06's gap, which is too narrow in such crystals, and leave out excitons, which lower a real edge and so take back much of that error, or reverse it. In our two tests, that gap lay 0.3 and 0.4 eV above the measured edge of absorption.", "Coordinates of k are in the reciprocal axes of the conventional cell.", "The remaining notes are on the crystal's structure and ground state.", "In a crystal of molecules, the gap in r²SCAN+rVV10 was typically 35 to 45% narrower than by G₀W₀ in our tests."], "structure": {"cell": {"a": 5.034, "b": 6.317, "c": 10.83, "alpha": 96.9, "beta": 102.04, "gamma": 114.11}, "sites": [["C", "2i", -0.027, 0.3009, 0.2633], ["C", "2i", 0.0593, 0.7992, 0.8777], ["C", "2i", 0.1194, 0.57, 0.2701], ["C", "2i", 0.1716, 0.2325, 0.3614], ["C", "2i", 0.2281, 0.375, 0.0925], ["C", "2i", 0.3551, 0.6104, 0.195], ["H", "2i", 0.0566, 0.3847, 0.7788], ["H", "2i", 0.0836, 0.9806, 0.8924], ["H", "2i", 0.1021, 0.6946, 0.4562], ["H", "2i", 0.1765, 0.3998, -0.0062], ["H", "2i", 0.2452, 0.7542, 0.7151], ["H", "2i", 0.2625, 0.8029, 0.9406], ["H", "2i", 0.3161, 0.9017, 0.389], ["H", "2i", 0.3939, 0.304, 0.1008], ["H", "2i", 0.3951, 0.7666, 0.1539], ["H", "2i", 0.4482, 0.7141, 0.4505], ["H", "2i", 0.43, 0.3554, 0.7371], ["O", "2i", 0.1886, 0.2913, 0.4799], ["O", "2i", 0.3092, 0.1244, 0.3209], ["N", "2i", 0.2567, 0.7277, 0.4019]], "relaxed_in": "r²SCAN+rVV10", "starting_structure": "a measured one from the Crystallography Open Database"}, "values": {"refractive_index_at_long_wavelengths": 1.62, "electronic_permittivity": 2.61, "refractive_index_at_589_nm": 1.63, "refractive_index_at_589_nm_by_polarisation": {"at 56° from b": 1.58, "at 43° from c": 1.63, "at 44° from a": 1.68}, "birefringence_at_long_wavelengths": 0.103, "birefringence_at_589_nm": 0.109, "abbe_number": 68, "onset_of_direct_absorption_at_1_per_μm_eV": 6.81, "onset_above_band_gap_eV": 0.22, "onset_of_direct_absorption_at_10_per_μm_eV": 7.52, "direct_absorption_at_589_nm_per_μm": 0, "efficiency_of_an_ideal_solar_cell_0.5_μm_thick_by_direct_absorption_percent": 0.0}, "ground_state": {"method": "r²SCAN+rVV10", "program": "dft", "energy_above_hull_meV_per_atom": 87, "magnetic_order": "none"}, "notes_on_the_results": {"notes": ["Every transition is moved up by 1.27 eV, which makes the least direct gap 6.60 eV, as in HSE06. That is also its band gap, to within 0.02 eV.", "The transition across r²SCAN+rVV10's least direct gap, at the zone-boundary point k = (0.5, 0, 0), is forbidden or nearly so: its Kane energy 2|p|²/m is under 0.01 eV. The first transition at that point whose mean Kane energy is 1 eV or more lies 1.02 eV higher.", "Some polarisation reaches 1 per μm at 6.74 eV, and at 7.04 eV all of them do, a spread of 0.30 eV. The first polarisation lies at 43° from b and the last at 54° from a, 49° apart.", "Up to 14 eV, the mean ε₂, smoothed by 0.1 eV, has peaks of 1.5 at 7.8 eV and 3.7 at 12.9 eV.", "The remaining notes are on the crystal's structure and ground state.", "Its volume ends 7% smaller than in the measured structure from which it began. The calculation leaves out thermal and zero-point expansion."]}, "run_times": {"this_property": ["HSE06 single point with band energies (40 atoms, 18 k-points, bands at 8 k-points): 17 s on 16 vCPUs (AMD EPYC).", "r²SCAN+rVV10 single point with independent-particle optics (40 atoms, 72 k-points, 135 bands, k·p interpolation between the k-points): 26 s on 16 vCPUs (AMD EPYC).", "r²SCAN+rVV10 single point with independent-particle optics (40 atoms, 72 k-points, 1 k-point for the optics, 60 empty bands): 16 s on 16 vCPUs (AMD EPYC).", "Together these used 16 vCPU-minutes."]}}